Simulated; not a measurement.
{"formula": "TiPd4Zn2Ga", "space_group": "P4/mmm", "property": "optical response and colour of a metal", "method": {"name": "r²SCAN", "program": "dft", "known_error": "In our tests on 21 metals, its reflectance near 633 nm missed the measured one by 4 percentage points in the median, but by 19 to 28 in copper, TiN and AuAl₂, and in an earlier test by 38 in VN."}, "notes": ["The spectrum is that of independent particles, without local fields or spin–orbit coupling. The free electrons' damping isn't calculated, but taken as 0.1 eV. The transitions between bands are smeared by 0.1 eV, and their lifetimes, which would smooth peaks and dips, are left out.", "A reflectance is a flat surface's at normal incidence, and the colour is that of its mirror reflection in daylight. They and ε are means over polarisations. The film is free-standing and has that mean ε, and the sunlight is AM1.5G. The sphere is far smaller than the wavelength, and a value for a range is a mean over photon energy.", "The lowest plasmon is taken as the first energy at which ε₁ rises through zero with an ε₂ under 2, or under 5 if that zero is sharp. The strongest peak of energy loss can lie far higher. Over 8 eV ε₁ often grazes zero, so the plasmon can be many eV wide, and another zero could have counted. Its energy hasn't been tested against measurement."], "structure": {"cell": {"a": 4.463, "c": 5.803}, "sites": [["Ti", "1a", 0, 0, 0], ["Pd", "4i", 0, 0.5, 0.2553], ["Zn", "1b", 0, 0, 0.5], ["Zn", "1c", 0.5, 0.5, 0], ["Ga", "1d", 0.5, 0.5, 0.5]], "relaxed_in": "r²SCAN", "starting_structure": "a calculated one from the Open Quantum Materials Database"}, "values": {"unscreened_plasma_energy_of_free_electrons_eV": 4.95, "least_unscreened_plasma_energy_over_polarisations_eV": 3.56, "polarisation_of_plasmon_and_onset": "across c", "lowest_plasmon_eV": 12.5, "interband_onset_eV": null, "reflectance_percent": {"450 nm": 49, "550 nm": 55, "633 nm": 53, "650 nm": 52}, "permittivity_at_633_nm": {"ε1": 4.6, "ε2": 23}, "interband_ε2": {"0.5 eV": 41, "0.75 eV": 33, "1 eV": 23, "1.25 eV": 20, "1.5 eV": 17, "2 eV": 23, "3 eV": 15, "5 eV": 8.0}, "colour_CIELAB": {"L*": 79, "a*": -3, "b*": 5, "C*": 6}, "sunlight_absorbed_by_an_opaque_piece_percent": 43, "daylight_through_a_10_nm_film_percent": 21, "width_of_hyperbolic_range_eV": 0.0, "absorption_of_a_small_sphere_in_water_um2_per_um3": {"400 to 700 nm": 15, "700 to 1350 nm": 6.6}, "mean_interband_ε2_from_800_to_2500_nm": 26}, "ground_state": {"method": "r²SCAN", "program": "dft", "energy_above_hull_meV_per_atom": 49, "magnetic_order": "none"}, "notes_on_the_results": {"notes": ["The free electrons' plasma energy is 4.95 eV (5.5 across c and 3.6 along c). The plasmon is given for light polarised across c, where the crystal conducts best. That polarisation's ε₁ first rises through zero at 1.42 eV, but with an ε₂ of 16 that is too damped to count as a plasmon. The lowest zero that is sharp, or has little loss, is the plasmon at 12.50 eV. By axis, the lowest plasmons are: none under 8 eV (a zero at 1.42 eV is too damped) across c and 7.60 eV (a zero at 0.72 eV is too damped) along c.", "Up to 8 eV, the mean ε₂ of the transitions between bands has a local peak of 23 at 2.0 eV. For light polarised across c, the ε₂ of the transitions between bands is already over 1 at 0.3 eV, the lowest energy that is looked at, so no onset is given. A clear window, in which it stays under 1 just above the plasmon, is looked for only where the plasmon lies under 5 eV.", "The absorption of a small sphere of it in water has no strong, clear peak between 0.5 and 5 eV, but rises to 64 μm² per μm³ by 5 eV. The sphere's plasmon needs ε₁ near −3.5 and a small ε₂.", "From 2.13 eV to 2.74 eV, ε₁ is negative for one polarisation and positive for another, and that is the widest of several such stretches. But to count as hyperbolic it has to be larger in size than ε₂ in both, and no such range is 0.05 eV wide. Within that stretch it comes nearest at 2.28 eV, where ε is −4.1 + 21i across c and 2.7 + 18i along c."]}, "run_times": {"this_property": ["r²SCAN single point with independent-particle optics (8 atoms, 490 k-points, 245-point k-mesh for the optics, 124 bands, k·p interpolation between the k-points): 74 s on 4 vCPUs (AMD EPYC)."]}}